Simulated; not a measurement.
{"formula": "Zr3WMn8", "space_group": "P1", "property": "plasma frequency and Fermi velocity", "method": {"name": "r²SCAN", "program": "The DFT code and BoltzTraP2 26.3.1", "known_error": "In our tests on 28 metals, its plasma frequencies missed the measured ones by 13% in the median and were mostly too high, most of all in the magnets Fe and FeSn, at 1.7 and 2.6 times the measured."}, "notes": ["BoltzTraP2 interpolated the bands from 1624 irreducible k-points. The sums over the Fermi surface are at 300 K, without spin–orbit coupling. The plasma frequency is Drude's, unscreened. All electrons are taken to have one mean free path λ, which isn't calculated. Correlations that make electrons heavier are left out.", "These are the figures of the magnetic order that is given, and can change much with that order.", "The remaining notes are on the crystal's structure and ground state.", "r²SCAN can give a metal moments that are too large, or that the real one lacks, and can choose the wrong order.", "r²SCAN's large moments on Mn made several metals' volumes over 5% too large in our tests."], "caution": "The crystal's structure or ground state is in some doubt; see the notes after the results.", "structure": {"cell": {"a": 5.113, "b": 5.118, "c": 8.282, "alpha": 89.81, "beta": 89.96, "gamma": 60.42}, "sites": [["Zr", "1a", 0, 0, 0], ["Zr", "1a", 0.0021, 0.9975, 0.6227], ["Zr", "1a", 0.6669, 0.6649, 0.1427], ["W", "1a", 0.6601, 0.6636, 0.5024], ["Mn", "1a", 0.0093, 0.5131, 0.8106], ["Mn", "1a", 0.1859, 0.6599, 0.3195], ["Mn", "1a", 0.1883, 0.1537, 0.3212], ["Mn", "1a", 0.3311, 0.3362, 0.5642], ["Mn", "1a", 0.3337, 0.3351, 0.0621], ["Mn", "1a", 0.5156, 0.0087, 0.81], ["Mn", "1a", 0.5275, 0.5249, 0.8074], ["Mn", "1a", 0.703, 0.1468, 0.3189]], "relaxed_in": "r²SCAN", "starting_structure": "a calculated one, made by putting other elements into a structure from the Materials Project or the Crystallography Open Database and relaxing it with the learned potential PET-OMat"}, "values": {"plasma_frequency_eV": 1.5, "rms_fermi_velocity_1e5_m_per_s": 1.44, "resistivity_times_mean_free_path_1e-16_ohm_m2": 34.2, "lowest_plasma_frequency_eV": 1.35, "highest_plasma_frequency_eV": 1.67, "resistivity_times_mean_free_path_along_best_axis_1e-16_ohm_m2": 27.3, "resistivity_times_mean_free_path_along_worst_axis_1e-16_ohm_m2": 42.2, "spin_polarisation_of_current_percent": 16}, "ground_state": {"method": "r²SCAN", "program": "dft", "energy_above_hull_meV_per_atom": 79, "magnetic_order": "ferrimagnetic", "kind_of_order_is_decided_in_this_method": false}, "notes_on_the_results": {"notes": ["The plasma frequency is 1.67 eV at 10° from [1−11], 1.46 at 27° from the normal to the bc plane and 1.35 at 7° from b, with a root mean square of 1.50.", "The resistivity times λ is 27.3 × 10⁻¹⁶ Ω m² at 12° from [1−11], 36.3 at 22° from the normal to the bc plane and 42.2 at 5° from b, with a harmonic mean of 34.2.", "The mean plasma frequency is 1.14 eV for the majority spin and 0.97 eV for the minority spin, which add in squares. In these sums the two spins have 0.39 and 0.27 states per eV and atom, with root-mean-square velocities of 1.43 and 1.46 × 10⁵ m/s. With one relaxation time, the current's spin polarisation is 16%, in favour of the majority spin.", "The remaining notes are on the crystal's structure and ground state.", "The crystal's relaxation began in space group P3m1 with 12 atoms in the primitive cell, and didn't keep that symmetry.", "The magnetic order is undecided, since the runs disagree on how the lowest states rank.", "A non-collinear magnetic order, of which none was calculated, is likely to be lower.", "Against the structure on which the magnetic orders were first compared, the lowest one's relaxation strains the crystal by up to 1.4% and shifts atoms by up to 0.18 Å."]}, "run_times": {"this_property": ["r²SCAN single point with band energies, 9 runs (12 atoms, 480 k-points, spin-polarised): from 1.7 min (bands at 203 k-points) to 2.4 min (bands at 406 k-points) on 16 vCPUs (AMD EPYC), summing to 19 min.", "BoltzTraP2, band interpolation and Boltzmann transport, 3 runs (12 atoms, 15 bands): from 7 s (203 irreducible k-points) to 17 s (1,624 irreducible k-points) on 4 vCPUs (AMD EPYC), summing to 31 s.", "Together these used 5.0 vCPU-hours."]}}